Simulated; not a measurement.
{"formula": "HfPt", "space_group": "Pm-3m", "property": "plasma frequency and Fermi velocity", "method": {"name": "r²SCAN", "program": "The DFT code and BoltzTraP2 26.3.1", "known_error": "In our tests on 28 metals, its plasma frequencies missed the measured ones by 13% in the median and were mostly too high, most of all in the magnets Fe and FeSn, at 1.7 and 2.6 times the measured."}, "notes": ["BoltzTraP2 interpolated the bands from 204 irreducible k-points. The sums over the Fermi surface are at 300 K, without spin–orbit coupling. The plasma frequency is Drude's, unscreened. All electrons are taken to have one mean free path λ, which isn't calculated. Correlations that make electrons heavier are left out.", "The remaining notes are on the crystal's structure and ground state.", "A real form can lie above another if it is made at high pressure or temperature. DFT can also misrank two forms, as r²SCAN puts rutile above anatase, and hcp Co above bcc."], "values": {"plasma_frequency_eV": 7.0, "rms_fermi_velocity_1e5_m_per_s": 6.98, "resistivity_times_mean_free_path_1e-16_ohm_m2": 7.11}, "structure": {"cell": {"a": 3.315}, "sites": [["Hf", "1a", 0, 0, 0], ["Pt", "1b", 0.5, 0.5, 0.5]], "relaxed_in": "r²SCAN", "starting_structure": "a calculated one from the Materials Project"}, "ground_state": {"method": "r²SCAN", "program": "dft", "energy_above_hull_meV_per_atom": 212, "magnetic_order": "none"}, "notes_on_the_results": {"notes": ["On their own k-mesh, these sums have 0.70 states per eV and atom at the Fermi level.", "The remaining notes are on the crystal's structure and ground state.", "The crystal lies 212 meV per atom above another structure of this formula, one from the Materials Project in space group Cmcm."]}, "run_times": {"this_property": ["r²SCAN single point with band energies, 3 runs (2 atoms, 1,372 k-points): from 5 s (bands at 85 k-points) to 6 s (bands at 204 k-points) on 4 vCPUs (AMD EPYC), summing to 16 s.", "BoltzTraP2, band interpolation and Boltzmann transport, 2 runs (2 atoms, 2 bands): 7 s (85 irreducible k-points) and 8 s (204 irreducible k-points) on 4 vCPUs (AMD EPYC).", "Together these used 2.1 vCPU-minutes."]}}